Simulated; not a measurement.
{"material": "amorphous Zr₆₇La₂₅Ta₈ oxide", "nominal_atomic_percent": {"La": 8.58, "O": 65.69, "Ta": 2.74, "Zr": 22.98}, "how_its_cells_were_made": "The learned potential PET-MAD-S 1.6 cooled 6 melts of about 100 atoms (starting temperature 3300 to 4400 K) at 73 to 96 K/ps, with its pressure corrected to DFT's, to 45% of their starting temperature, and then to 300 K in a few ps. VASP, in r²SCAN+rVV10 without spin, then relaxed each glass's atoms and volume at 0 K. Springs kept the hot anions from pairing. So fast a quench leaves more disorder than a real glass has, and the composition may really crystallise or unmix.", "cell": "Number 2 of 6. One cell's values scatter about the glass's.", "atoms_in_the_cell": {"La": 9, "O": 67, "Ta": 3, "Zr": 23}, "structure": {"method": "A learned potential's quench, last relaxed in r²SCAN+rVV10 by our DFT code.", "cubic_cell_side_angstrom": 11.075, "positions_angstrom": {"La": [[5.86, 6.48, 8.21], [4.18, 4.01, 0.32], [2.62, 7.7, 6.23], [9.49, 1.82, 4.44], [8.66, 6.36, 2.36], [1.99, 1.52, 6.27], [1.72, 6.98, 1.99], [5.93, 2.62, 7.84], [7.57, 9.94, 2.42]], "O": [[4.41, 6.39, 5.25], [0.62, 9.13, 9.19], [4.7, 1.62, 1.84], [5.45, 10.36, 3.63], [3.2, 8.78, 8.37], [4.91, 4.22, 3.61], [4.02, 7.98, 2.85], [0.42, 1.05, 0.44], [7.18, 5.98, 4.19], [4.36, 0.63, 7.13], [8.07, 6.66, 6.71], [10.43, 10.53, 3.66], [2.64, 5.5, 10.29], [7.66, 1.09, 3.1], [4.05, 9.46, 5.58], [6.13, 4.6, 6.7], [9.64, 10.65, 1.11], [6.55, 7.53, 2.23], [7.33, 0.21, 0.1], [0.16, 7.14, 6.06], [3.44, 0.51, 10.56], [5.56, 10.63, 9.47], [3.65, 3.41, 6.96], [2.41, 2.97, 4.42], [2.18, 5.59, 3.8], [11.03, 5.22, 1.37], [9.15, 10.12, 9.46], [5.64, 1.89, 5.03], [9.94, 4.73, 6.15], [9.63, 9.16, 6.77], [8.18, 2.78, 6.65], [9.24, 2.61, 0.89], [3.07, 3.0, 9.5], [8.26, 2.35, 9.38], [6.58, 3.78, 1.42], [9.58, 7.25, 9.36], [6.94, 10.56, 5.97], [0.46, 9.05, 1.41], [10.54, 1.17, 9.1], [8.4, 8.48, 0.46], [1.65, 8.65, 4.03], [6.16, 4.6, 9.57], [2.19, 3.06, 1.36], [10.63, 3.86, 3.57], [8.64, 8.6, 4.31], [1.85, 5.11, 6.25], [10.69, 6.91, 3.58], [0.91, 3.05, 7.98], [9.49, 4.69, 8.7], [5.75, 2.21, 10.4], [0.92, 9.93, 6.25], [6.95, 8.69, 8.04], [1.81, 0.42, 8.39], [7.9, 3.55, 4.04], [5.5, 9.87, 0.97], [0.58, 1.58, 2.96], [6.01, 7.69, 10.25], [10.57, 1.27, 6.5], [4.48, 5.97, 1.48], [0.52, 7.16, 10.93], [3.08, 8.15, 0.15], [0.28, 3.52, 10.48], [3.33, 0.57, 4.47], [3.49, 6.32, 8.06], [8.69, 5.38, 0.19], [2.3, 10.86, 2.21], [0.75, 6.0, 8.59]], "Ta": [[5.25, 0.07, 5.36], [5.25, 0.61, 0.17], [0.29, 10.84, 2.0]], "Zr": [[3.56, 4.46, 5.21], [0.39, 5.33, 4.71], [7.19, 9.37, 9.94], [2.35, 4.55, 8.3], [1.44, 1.9, 9.86], [10.59, 5.44, 10.4], [4.97, 7.88, 0.86], [7.58, 3.8, 10.78], [7.84, 4.73, 5.71], [2.19, 7.4, 9.61], [9.24, 0.99, 10.72], [3.67, 10.61, 8.7], [3.36, 9.7, 3.6], [10.0, 6.43, 7.58], [10.26, 8.75, 10.72], [9.81, 2.8, 7.9], [10.92, 10.46, 7.88], [5.31, 6.29, 3.41], [0.08, 3.22, 1.58], [2.73, 1.77, 2.83], [10.76, 8.78, 4.81], [7.83, 8.74, 6.2], [6.38, 2.65, 3.14]]}}, "density": {"method": "The volume that VASP's r²SCAN+rVV10 gave after the learned potential's quench.", "known_error": "It was 4% from the measured density (root mean square) in 45 oxide glasses and dense films.", "g_per_cm3": 6.07}, "thermal_conductivity": {"method": "Calculated by the harmonic theory of Allen and Feldman, in r²SCAN+rVV10 without spin, by our plane-wave PAW DFT code. That relaxed the cell's atoms again at its volume, to 0.003 eV/Å, and found its force constants by perturbation theory, at 500 eV and Γ. They were interpolated to 4×4×4 wavevectors, with the long-ranged forces of the Born charges. A mode's diffusivity sums its couplings to the others by the heat flux, and we gave that sum's delta function a Gaussian's standard deviation of 1.1 meV, which is four spacings of the lower half of the modes. The modes have Bose–Einstein statistics, and the structure is frozen at every temperature. Anharmonicity, the long free paths of sound waves, any electrons' heat and a film's interfaces are left out.", "known_error": "It usually reads low, and it failed its check on films. For about 55 bulk oxide glasses at room temperature, it gave a median 0.8 of the measured value, and 0.65 to 1.1 for eight in ten. About a quarter of those were measured as diffusivities, which we multiplied by our own heat capacities. For 19 oxide and nitride films the median was 0.8 too, but that range was 0.5 to 1.6, and it predicted the changes between one laboratory's films no better than assuming none. In–Zn and In–Ga–Zn oxides read 0.45 to 0.75, and no oxide of Hf or Zr could be checked. Other temperatures are nearly unchecked, and the cold values can be much lower still, as Si₃N₄'s was at 100 K.", "cautions": ["Some of these results are doubtful; see the notes after them."], "at_300_k_w_per_m_k": 0.854, "along_x_y_and_z_at_300_k_w_per_m_k": [0.79, 0.867, 0.905], "by_temperature_w_per_m_k": {"100 K": 0.421, "150 K": 0.589, "200 K": 0.71, "250 K": 0.795, "300 K": 0.854, "400 K": 0.925, "500 K": 0.965, "600 K": 0.988}, "notes_on_the_results": {"cautions": ["In this cell, the Bragg reflections are near or over our limit for a glass, so there may be some crystalline order."]}}, "dielectric_response": {"method": "Perturbation theory in r²SCAN+rVV10 by our DFT code, on a shifted 2×2×2 mesh, with the ions' part from the harmonic modes at Γ. One soft mode can dominate that part in a cell.", "known_error": "These weren't themselves checked against measurements. In 356 oxide cells both constants were a median 2% above those of a method in VASP, whose static constant erred by about 25% against measured oxides. That one was 1.6 to 1.8 times too high for five of nine films with much La or Zr, and only 0.4 to 0.6 of the four highest measured constants, those of Nb₂O₅, SrTa₂O₆, LaLuO₃ and a bismuth borate.", "electronic_dielectric_constant": 4.59, "static_dielectric_constant": 23.3, "mean_born_charges_e": {"La": 4.34, "O": -2.61, "Ta": 6.07, "Zr": 5.1}}, "run_times": ["r²SCAN+rVV10 relaxation, perturbation theory with a field and Allen–Feldman sums in our DFT code (102 atoms): 569 s on 16 vCPUs (AMD EPYC)."]}